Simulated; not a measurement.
{"formula": "MgB2", "space_group": "P6/mmm", "property": "the elastic constants, and the bulk, shear and Young's moduli", "method": {"name": "small strains, starting from the crystal as relaxed in rVV10", "program": "VASP 6.6.1", "run_in": "rVV10", "as_run": ["VASP strained the relaxed crystal, in rVV10."], "in_general": "The cell is strained slightly along each independent direction, its atoms are relaxed, and the elastic constants are read from the stresses, in the ground state's own method and magnetic order. The moduli are Hill's means for a dense polycrystal at 0 K. They say how a perfect crystal gives at first, and nothing of when it yields or breaks. Our DFT code, VASP or ABINIT gives the forces and stresses, and our own scripts fit the constants to them. Outside our DFT code they also relax the atoms, and they correct VASP's stress for its cutoff."}, "notes": ["VASP strained the relaxed crystal, in rVV10."], "structure": {"cell": {"a": 3.076, "c": 3.517}, "sites": [["Mg", "1a", 0, 0, 0], ["B", "2d", "1/3", "2/3", 0.5]], "relaxed_in": "rVV10", "starting_structure": "a measured one from the Crystallography Open Database"}, "values": {"bulk_modulus_in_GPa": 147, "shear_modulus_in_GPa": 116, "Young's_modulus_in_GPa": 275}, "notes_on_the_results": {"notes": ["Elastic constants in GPa (atoms relaxed under strains of about 2%, x along a and y in the plane of a and b): C₁₁ = 422, C₁₂ = 57.1, C₁₃ = 33.9, C₃₃ = 265, C₄₄ = 66.2.", "A polycrystal, by Hill's mean: bulk modulus 147 GPa, shear modulus 116 GPa, Young's modulus 275 GPa, Poisson's ratio 0.19."]}, "run_times": {"this_calculation": ["The learned potential PET-OMat, finite-difference Hessian to precondition DFT's relaxation, 4 runs (3 atoms): 1 to 13 s each on 4 vCPUs (AMD EPYC), summing to 22 s.", "VASP, rVV10 relaxation in a fixed cell for the elastic constants, 4 runs (3 atoms, 12,096 k-points): from 42 s (1 step) to 5.6 min (4 steps) on 16 vCPUs (AMD EPYC), summing to 12 min.", "Together these used 3.3 vCPU-hours."]}}